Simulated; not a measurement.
{"formula": "CuC5NH3I4", "space_group": "P-1", "property": "orbital make-up of the electronic states", "method": {"name": "r²SCAN+rVV10, with Löwdin's projections of the states", "program": "our DFT code", "known_error": "In our tests on 61 crystals, our DFT code and VASP agreed within 0.05 eV on a centre and 1 point on a share nine times in ten, but another choice of orbitals often changes a share by 10 to 60% of itself, and typically moves a centre by 0.1 eV, or by 0.3 for an early metal's d and 0.7 for a metal's p."}, "notes": ["Our DFT code projects the states on free atoms' orbitals, made orthogonal by Löwdin's method, and our own script averages over energy, so counts and shares are approximate.", "A shell's centre is the mean energy of the middle 80% of its filled states, over all its element's atoms, and its marks are the means around their 10% and 90% points. Its count includes its share of the bonds, so a formally empty shell has one too.", "What a shell has below the lowest energy that is counted, as in the 2s bands of N, O and F, is left out, so its count can be short.", "Energies are from the valence-band top, and states are counted down to −12 eV. A shell may have gaps between its marks, so its centre is a mean and needn't be a level. Weight in a distant band can pull a mark far out, and the centre too.", "The shares of the highest filled and the lowest empty state are means over any states that are degenerate with them. Those within 0.3 eV can differ, since a flatter band nearby can outweigh that state.", "The rest of the states lies in shells that aren't named, such as most elements' outer s, or in no orbital, as between the atoms. Most metals' empty p shells aren't projected on, so their neighbours' counts and shares take in part of that weight.", "These states are calculated without spin–orbit coupling, which would split I 5p.", "The remaining notes are on the crystal's structure and ground state.", "r²SCAN binds monovalent Cu in halides too weakly against divalent Cu and the metal, by 0.3 to 0.5 eV for each Cu atom in our tests against measurement. So it makes the real CuCl, CuBr and CuI unstable, and halides with less Cu too stable.", "r²SCAN+rVV10 puts Cu's and Ag's filled d levels too high, so such a compound's gap is typically 0.6 to 1.1 eV too narrow, and can close."], "structure": {"cell": {"a": 4.148, "b": 11.149, "c": 12.092, "alpha": 79.71, "beta": 88.71, "gamma": 83.25}, "sites": [["Cu", "2i", 0.2309, 0.0809, 0.4828], ["C", "2i", 0.0134, 0.335, 0.3769], ["C", "2i", 0.0302, 0.5624, 0.7074], ["C", "2i", 0.1011, 0.4331, 0.1866], ["C", "2i", 0.2788, 0.324, 0.1705], ["C", "2i", 0.3204, 0.2248, 0.2586], ["N", "2i", 0.1861, 0.2303, 0.3598], ["H", "2i", 0.0657, 0.5115, 0.119], ["H", "2i", 0.091, 0.6646, 0.5402], ["H", "2i", 0.46, 0.139, 0.2481], ["I", "2i", 0.0706, 0.9701, 0.1134], ["I", "2i", 0.2884, 0.4, 0.6721], ["I", "2i", 0.2878, 0.8893, 0.388], ["I", "2i", 0.4727, 0.3031, 0.0133]], "relaxed_in": "r²SCAN+rVV10", "starting_structure": "a measured one from the Crystallography Open Database"}, "values": {"filled_shells": {"Cu 3d": {"electrons_per_atom": 9.8, "centre_eV": -1.46, "lower_mark_eV": -3.3, "upper_mark_eV": -0.5}, "C 2p": {"electrons_per_atom": 2.5, "centre_eV": -6.08, "lower_mark_eV": -9.6, "upper_mark_eV": -2.7}, "N 2p": {"electrons_per_atom": 3.4, "centre_eV": -5.91, "lower_mark_eV": -9.8, "upper_mark_eV": -3.0}, "H 1s": {"electrons_per_atom": 0.6, "centre_eV": -7.17, "lower_mark_eV": -9.5, "upper_mark_eV": -4.4}, "I 5p": {"electrons_per_atom": 5.0, "centre_eV": -2.74, "lower_mark_eV": -5.2, "upper_mark_eV": -1.0}}, "shares_within_0.3_eV_of_the_valence_band_top_percent": {"Cu 3d": 55, "I 5p": 38, "N 2p": 3, "C 2p": 1, "the rest": 3}, "shares_within_0.3_eV_of_the_conduction_band_bottom_percent": {"I 5p": 85, "Cu 3d": 3, "C 2p": 2, "N 2p": 1, "the rest": 9}, "shares_of_the_highest_filled_state_percent": {"I 5p": 52, "Cu 3d": 47, "the rest": 1}, "shares_of_the_lowest_empty_state_percent": {"I 5p": 84, "C 2p": 3, "Cu 3d": 1, "N 2p": 1, "the rest": 11}}, "ground_state": {"method": "r²SCAN+rVV10", "program": "our DFT code", "energy_above_hull_meV_per_atom": 282, "magnetic_order": "none"}, "run_times": {"this_property": ["Our DFT code, r²SCAN+rVV10 single point with density of states (28 atoms, 54 k-points, 350-point k-mesh for the density of states): 1.9 min on 16 vCPUs (AMD EPYC)."]}}